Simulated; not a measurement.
{"formula": "MnNi4", "space_group": "I4/m", "property": "electric field gradients and quadrupole couplings", "method": {"name": "r²SCAN", "program": "our DFT code", "known_error": "In our tests on 74 crystals, none a known magnet or with a U, 83 quadrupole couplings lay typically 10% from the measured ones, but small ones can be far off, and in four salts with nearly degenerate d orbitals Fe's Mössbauer splittings were mostly 1.6 to 3 times too large."}, "notes": ["The gradients are for atoms at rest. Vzz is the tensor's principal value of largest size. A coupling is the size of eQVzz/h, for the isotope's tabulated quadrupole moment Q (Stone, IAEA, INDC(NDS)-0833, 2021).", "The gradient at Ni is less sure than the known error says. In our repeats of gradients over 0.3 × 10²¹ V/m² that passed our other checks, our DFT code's and VASP's sizes differed by over a quarter at 17 of 48 sites of Ni and 12 of 44 of Ir, against 4% of all others.", "The gradients are those of the magnetic state, whose order, uneven filling of the orbitals or slight distortion can give a site a gradient or an asymmetry that the structure's symmetry forbids. Where it makes a site's atoms differ, the largest is given. An NQR line leaves out the hyperfine field of that order, which would split it.", "The remaining notes are on the crystal's structure and ground state.", "r²SCAN can give a metal moments that are too large, or that the real one lacks, and can choose the wrong order."], "caution": "Some of these results are doubtful; see the notes after them.", "values": {"sites": {"Mn": {"Vzz_1e21_V_per_m2": 0.37, "asymmetry": 0.0, "Vzz_axis": "along c", "isotope": "55Mn", "quadrupole_coupling_size_MHz": 2.93, "highest_NQR_line_MHz": 0.88}, "Ni": {"Vzz_1e21_V_per_m2": -2.41, "asymmetry": 0.17, "isotope": "61Ni", "quadrupole_coupling_size_MHz": 9.43, "highest_NQR_line_MHz": 4.74}}}, "structure": {"cell": {"a": 5.593, "c": 3.552}, "sites": [["Mn", "2a", 0, 0, 0], ["Ni", "8h", 0.195, 0.4027, 0]], "relaxed_in": "r²SCAN", "starting_structure": "a calculated one from the Alexandria database"}, "ground_state": {"method": "r²SCAN", "program": "our DFT code", "energy_above_hull_meV_per_atom": 54, "magnetic_order": "ferromagnetic"}, "notes_on_the_results": {"notes": ["By Löwdin's projections, Mn's d orbitals hold 5.70 electrons, and dxy + dx²−y² − (dxz + dyz)/2 − dz² is +0.03, with z along the axis of Vzz. These counts move charge from anions to cations, so they compare only between sites with like neighbours, and to about 0.03 electron. A positive imbalance makes Vzz more positive, but uneven p orbitals, which aren't counted, often outweigh it.", "At Ni, a coarser mesh of k-points may change the gradient by up to a quarter, or by 0.04 × 10²¹ V/m² where it is small."]}, "run_times": {"this_property": ["Our DFT code, r²SCAN single point with electric field gradients, 2 runs (5 atoms, spin-polarised): 20 s (4,000 k-points) and 89 s (8,788 k-points) on 16 vCPUs (AMD EPYC).", "Our DFT code, r²SCAN single point (5 atoms, 2,048 k-points, spin-polarised): 77 s on 4 vCPUs (AMD EPYC).", "Together these used 34 vCPU-minutes."]}}